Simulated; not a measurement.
{"material": "amorphous Zr₆₂Ta₂₄Hf₁₄ oxide", "nominal_atomic_percent": {"Hf": 4.49, "O": 67.95, "Ta": 7.69, "Zr": 19.87}, "how_its_cells_were_made": "The learned potential PET-MAD-S 1.6 cooled 6 melts of about 102 atoms (starting temperature 3900 to 4500 K) at 85 to 98 K/ps, with its pressure corrected to DFT's, to 45% of their starting temperature, and then to 300 K in a few ps. VASP, in r²SCAN+rVV10 without spin, then relaxed each glass's atoms and volume at 0 K. Springs kept the hot anions from pairing. So fast a quench leaves more disorder than a real glass has, and the composition may really crystallise or unmix.", "cell": "Number 6 of 6. One cell's values scatter about the glass's.", "atoms_in_the_cell": {"Hf": 5, "O": 70, "Ta": 8, "Zr": 20}, "structure": {"method": "A learned potential's quench, last relaxed in r²SCAN+rVV10 by our DFT code.", "cubic_cell_side_angstrom": 10.778, "positions_angstrom": {"Hf": [[3.77, 5.98, 6.04], [7.91, 7.37, 1.72], [4.87, 8.86, 6.68], [0.28, 10.27, 7.76], [1.72, 9.28, 4.82]], "O": [[9.21, 6.27, 0.61], [3.77, 6.87, 1.93], [9.05, 1.17, 4.73], [6.41, 0.21, 7.68], [8.73, 1.64, 9.8], [5.54, 4.19, 1.47], [6.37, 1.49, 4.46], [2.64, 1.45, 4.35], [2.87, 2.08, 8.22], [10.71, 3.17, 0.24], [4.28, 9.4, 0.85], [8.94, 10.77, 7.35], [9.57, 3.91, 6.84], [5.5, 8.83, 8.81], [1.14, 6.81, 9.88], [9.8, 9.09, 9.09], [7.61, 2.33, 6.44], [7.92, 1.02, 2.02], [4.39, 1.76, 6.18], [1.27, 5.69, 1.27], [6.11, 1.87, 0.43], [1.66, 8.84, 8.45], [2.77, 5.98, 7.85], [8.55, 7.0, 3.71], [4.42, 0.46, 9.88], [6.61, 9.13, 2.05], [7.01, 8.77, 6.5], [0.5, 2.69, 4.92], [8.28, 9.6, 4.32], [7.43, 9.93, 10.26], [0.85, 6.14, 5.87], [5.53, 2.69, 8.7], [7.5, 3.67, 3.87], [9.35, 8.85, 1.69], [2.38, 3.99, 6.13], [3.46, 3.23, 10.46], [7.49, 6.96, 8.6], [10.15, 5.09, 4.22], [5.22, 6.89, 7.19], [5.07, 5.16, 9.52], [0.6, 7.96, 3.77], [0.15, 8.56, 6.29], [7.3, 5.05, 6.24], [7.95, 3.51, 1.02], [5.17, 7.88, 4.77], [1.34, 0.11, 9.66], [5.38, 10.3, 5.31], [8.85, 6.92, 6.28], [10.14, 2.23, 2.66], [3.46, 9.78, 3.76], [1.4, 4.07, 9.24], [7.96, 4.11, 8.97], [10.19, 0.36, 0.94], [0.2, 1.62, 7.69], [1.97, 1.34, 1.3], [2.95, 8.05, 6.04], [4.79, 3.14, 3.78], [1.94, 3.55, 2.84], [10.17, 5.96, 8.47], [3.02, 5.73, 4.14], [6.21, 6.68, 2.86], [1.54, 10.74, 6.22], [0.61, 10.7, 3.57], [3.71, 10.22, 7.72], [1.66, 8.81, 0.75], [3.67, 7.45, 10.0], [4.66, 4.31, 6.93], [5.1, 0.74, 2.46], [5.45, 5.35, 4.82], [6.47, 7.07, 0.22]], "Ta": [[1.26, 1.8, 2.92], [5.61, 6.99, 9.37], [9.19, 2.11, 0.8], [10.17, 7.01, 4.88], [4.78, 1.1, 8.05], [2.34, 7.07, 0.62], [4.47, 0.81, 4.24], [8.49, 5.47, 7.72]], "Zr": [[1.79, 2.25, 10.2], [4.66, 5.2, 2.95], [9.17, 3.2, 4.85], [9.01, 2.2, 7.91], [3.15, 9.64, 9.74], [1.91, 2.02, 6.34], [7.48, 0.09, 5.66], [5.93, 10.63, 0.62], [1.36, 4.58, 4.47], [6.29, 3.64, 10.36], [9.37, 10.67, 3.07], [10.54, 9.4, 0.17], [4.87, 8.48, 2.72], [5.94, 3.43, 5.61], [10.72, 5.26, 10.52], [7.75, 9.29, 8.45], [1.09, 7.06, 7.75], [6.94, 6.88, 5.09], [6.43, 2.51, 2.49], [3.42, 4.14, 8.61]]}}, "density": {"method": "The volume that VASP's r²SCAN+rVV10 gave after the learned potential's quench.", "known_error": "It was 4% from the measured density (root mean square) in 45 oxide glasses and dense films.", "g_per_cm3": 7.01}, "thermal_conductivity": {"method": "Calculated by the harmonic theory of Allen and Feldman, in r²SCAN+rVV10 without spin, by our plane-wave PAW DFT code. That relaxed the cell's atoms again at its volume, to 0.003 eV/Å, and found its force constants by perturbation theory, at 500 eV and Γ. They were interpolated to 4×4×4 wavevectors, with the long-ranged forces of the Born charges. A mode's diffusivity sums its couplings to the others by the heat flux, and we gave that sum's delta function a Gaussian's standard deviation of 1.1 meV, which is four spacings of the lower half of the modes. The modes have Bose–Einstein statistics, and the structure is frozen at every temperature. Anharmonicity, the long free paths of sound waves, any electrons' heat and a film's interfaces are left out.", "known_error": "It usually reads low, and it failed its check on films. For about 55 bulk oxide glasses at room temperature, it gave a median 0.8 of the measured value, and 0.65 to 1.1 for eight in ten. About a quarter of those were measured as diffusivities, which we multiplied by our own heat capacities. For 19 oxide and nitride films the median was 0.8 too, but that range was 0.5 to 1.6, and it predicted the changes between one laboratory's films no better than assuming none. In–Zn and In–Ga–Zn oxides read 0.45 to 0.75, and no oxide of Hf or Zr could be checked. Other temperatures are nearly unchecked, and the cold values can be much lower still, as Si₃N₄'s was at 100 K.", "at_300_k_w_per_m_k": 0.936, "along_x_y_and_z_at_300_k_w_per_m_k": [0.937, 0.943, 0.929], "by_temperature_w_per_m_k": {"100 K": 0.452, "150 K": 0.638, "200 K": 0.773, "250 K": 0.869, "300 K": 0.936, "400 K": 1.02, "500 K": 1.07, "600 K": 1.1}}, "dielectric_response": {"method": "Perturbation theory in r²SCAN+rVV10 by our DFT code, on a shifted 2×2×2 mesh, with the ions' part from the harmonic modes at Γ. One soft mode can dominate that part in a cell.", "known_error": "These weren't themselves checked against measurements. In 356 oxide cells both constants were a median 2% above those of a method in VASP, whose static constant erred by about 25% against measured oxides. That one was 1.6 to 1.8 times too high for five of nine films with much La or Zr, and only 0.4 to 0.6 of the four highest measured constants, those of Nb₂O₅, SrTa₂O₆, LaLuO₃ and a bismuth borate.", "electronic_dielectric_constant": 4.76, "static_dielectric_constant": 26.1, "mean_born_charges_e": {"Hf": 5.23, "O": -2.55, "Ta": 6.17, "Zr": 5.14}}, "run_times": ["r²SCAN+rVV10 relaxation, perturbation theory with a field and Allen–Feldman sums in our DFT code (103 atoms): 632 s on 16 vCPUs (AMD EPYC)."]}